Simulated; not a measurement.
{"formula": "Cr2B", "space_group": "Fddd", "property": "phonon spectrum", "method": {"name": "harmonic phonons by finite displacements in r²SCAN", "program": "Our DFT code for the forces and phonopy 4.13 for the interpolation, with our own scripts for the force constants and sums", "known_error": "In our tests of r²SCAN, 11 of 136 crystals with a measured structure had an imaginary mode, and in 7 crystals whose lowest mode was at 20i to 73i cm⁻¹, VASP's lay within 9 cm⁻¹ of it."}, "notes": ["Those differ slightly, which adds to the error of any difference between the runs, and can by itself fail a check.", "The force constants are from frozen waves at 10 distinct wavevectors, on a superlattice that is at least 14 Å across.", "The k-mesh stands for a supercell 44 Å across, and not the 48 or more that we aim at in a metal, to keep within our limits on one calculation's memory and time. The softest waves were calculated again with more k-points.", "Its magnetic state has less symmetry than its space group, as has any distortion that comes with it, which can split modes, and where it makes two kinds of one named point, the softer is listed.", "The electrons are smeared by 0.15 eV, which weakens any anomaly that comes from the Fermi surface.", "The zone's boundary is listed only where a wave doubles the cell.", "The k-points can move a metal's low modes far: in our tests a denser mesh raised one by half in one metal, and made a large imaginary one real in another.", "The spectrum is that of this magnetic state, and weak moments that the real metal lacks could hide an instability.", "The dispersion's lines are in the reciprocal axes of the conventional cell, and run from Γ up to the wave that doubles the primitive cell. A point with * is interpolated, which is least sure for the lowest branches, and can make a real mode imaginary.", "A negative frequency is an imaginary one.", "Wavevectors q are in the reciprocal axes of the conventional cell. After ≡ comes the shortest equivalent one.", "The remaining notes are on the crystal's structure and ground state.", "r²SCAN puts the magnetic metals Cr, Fe and Co too low in energy beside many of their compounds, so one that has been made can seem unstable, most of all where that element is among its competing phases.", "r²SCAN can give a metal moments that are too large, or that the real one lacks, and can choose the wrong order."], "caution": "Some of these results are doubtful; see the notes after them.", "structure": {"origin_choice": 2, "cell": {"a": 4.228, "b": 7.338, "c": 14.582}, "sites": [["Cr", "16f", 0.125, 0.2908, 0.125], ["Cr", "16g", 0.125, 0.125, 0.5412], ["B", "16g", 0.125, 0.125, 0.2505]], "relaxed_in": "r²SCAN", "starting_structure": "a calculated one from the Materials Project"}, "values": {"has_imaginary_modes": null, "most_imaginary_frequency_cm-1": null, "most_imaginary_at": null, "highest_frequency_cm-1": null, "optical_frequencies_at_gamma_cm-1": null, "frequencies_at_zone_boundary_cm-1": null, "dispersion_cm-1": null, "density_of_states": null, "mean_frequency_cm-1": null, "zero_point_energy_meV_per_atom": null, "vibrational_entropy_J_per_K_mol_atoms": null, "isochoric_heat_capacity_J_per_K_mol_atoms": null}, "ground_state": {"method": "r²SCAN", "program": "our DFT code", "energy_above_hull_meV_per_atom": 58, "magnetic_order": "antiferromagnetic"}, "notes_on_the_results": {"notes": ["There are imaginary modes at 1 of the 10 wavevectors that were calculated. The lowest calculated mode is 66i cm⁻¹ at Γ. It has 54% of its kinetic energy on B and 46% on Cr. B moves furthest. So in r²SCAN the crystal would distort at 0 K, but that functional can invent such a mode in a magnetic metal. In our test it gave a stable ferromagnet (hcp Co) a mode of about 250i cm⁻¹ in two codes, where PBEsol has a real one at 266 cm⁻¹. Only one calculated wavevector has an imaginary mode, and a large one, as in that test. So it may well be invented, and no number here counts as a value.", "The sums over the modes don't count as values, since they need every mode to be real. With every imaginary mode taken as a real one of the same size, the sums over the zone give a mean frequency of 366 cm⁻¹, a zero-point energy of 68.1 meV per atom, and at 298 K an entropy of 16.6 and a heat capacity of 19.1 J/(K·mol of atoms). The lowest gap in the spectrum runs from 346 to 405 cm⁻¹.", "The forces are those of its calculated antiferromagnetic order at 0 K.", "The remaining notes are on the crystal's structure and ground state.", "In its magnetic order, a distortion shifts atoms by up to 0.02 Å, which is averaged out in the structure that is given."]}, "run_times": {"this_property": ["Our DFT code, r²SCAN single point, 120 runs (spin-polarised): from 49 s (12 atoms, 648 k-points) to 13 min (36 atoms, 6×6×6 k-mesh) on 16 vCPUs (AMD EPYC), summing to 7.9 h.", "Our DFT code, r²SCAN single point, 63 runs (72 atoms, 108 k-points, spin-polarised): 86 min to 4.4 h each on 16 vCPUs (AMD EPYC), summing to 188 h.", "phonopy, phonon spectrum and thermal properties from given force constants (12 atoms): 4 s on 4 vCPUs (Intel Xeon).", "phonopy, phonon density of states from given force constants (12 atoms): 2 s on 4 vCPUs (Intel Xeon).", "phonopy, phonon dispersion from given force constants (12 atoms): 2 s on 4 vCPUs (Intel Xeon).", "Together these used 3132 vCPU-hours."]}}